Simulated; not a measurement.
{"formula": "Ca2ZrSnO6", "space_group": "R3", "property": "dielectric response", "method": {"name": "r²SCAN perturbation theory, at 0 K", "program": "dft", "known_error": "In our tests against measurements, in r²SCAN, electronic permittivities under 5, in transition metals' compounds, were typically 10% off (4 crystals), and static ones under 20 were 4% off (85, mostly measured at room temperature)."}, "notes": ["The indices and the reflectance, at normal incidence, hold well below the gap and above the vibrations, and the polarisability is by Clausius and Mossotti's relation. A single permittivity is a mean over directions, and the single index and the reflectance follow from the mean electronic permittivity. The principal indices are listed lowest first, and the birefringence is their spread.", "Tensors have x along a and y in the plane of a and b, and a Born tensor is that of the atom at its site's listed position, with a row for each direction of the field. An element's sites are numbered in the structure's order.", "The listed frequencies are harmonic, at Γ and transverse, with each degenerate set given once. Stability away from Γ wasn't calculated.", "The static permittivity is for a cell that keeps its shape, so it leaves out any part from a piezoelectric strain.", "The values leave out spin–orbit coupling.", "The remaining notes are on the crystal's structure and ground state.", "The gap in r²SCAN is typically 20 to 30% too narrow, by our tests."], "structure": {"cell": {"a": 5.631, "c": 14.148}, "sites": [["Ca", "3a", 0, 0, 0], ["Ca", "3a", 0, 0, 0.4991], ["Zr", "3a", 0, 0, 0.2274], ["Sn", "3a", 0, 0, 0.7259], ["O", "9b", 0.0771, 0.344, 0.799], ["O", "9b", 0.0805, 0.732, 0.3002]], "relaxed_in": "r²SCAN", "starting_structure": "a calculated one from the Alexandria database"}, "values": {"static_permittivity": 17.5, "electronic_permittivity": 3.96, "ionic_permittivity": 13.6, "refractive_index": 1.99, "principal_refractive_indices": [1.971, 1.999, 1.999], "birefringence": 0.028, "reflectance_below_the_gap": 0.11, "electronic_polarisability_Å3_per_formula_unit": 15.4, "static_permittivity_tensor": [[15.6, 0, 0], [0, 15.6, 0], [0, 0, 21.3]], "electronic_permittivity_tensor": [[4.0, 0, 0], [0, 4.0, 0], [0, 0, 3.89]], "born_charges_e": [{"site": "Ca1", "mean": 2.42, "tensor": [[2.45, -0.1, 0], [0.1, 2.45, 0], [0, 0, 2.35]]}, {"site": "Ca2", "mean": 2.4, "tensor": [[2.5, 0.03, 0], [-0.03, 2.5, 0], [0, 0, 2.18]]}, {"site": "Zr", "mean": 5.33, "tensor": [[5.4, -0.45, 0], [0.45, 5.4, 0], [0, 0, 5.2]]}, {"site": "Sn", "mean": 4.52, "tensor": [[4.52, 0.45, 0], [-0.45, 4.52, 0], [0, 0, 4.53]]}, {"site": "O1", "mean": -2.42, "tensor": [[-1.99, -0.14, 0.04], [-0.17, -2.87, -0.84], [0, -0.84, -2.41]]}, {"site": "O2", "mean": -2.46, "tensor": [[-2.67, 0.6, -0.64], [0.58, -2.38, 0.6], [-0.69, 0.73, -2.34]]}], "infrared_active_frequencies_cm-1": [168, 173, 176, 208, 239, 246, 255, 290, 295, 325, 343, 353, 421, 432, 532, 567, 590, 759], "permittivity_that_each_adds": [0.3, 0.26, 2.67, 0.7, 2.04, 0.32, 2.24, 0.02, 0.2, 0.11, 3.48, 0.0, 0.01, 0.03, 0.12, 0.46, 0.6, 0.0], "other_optical_frequencies_cm-1": [], "highest_polar_longitudinal_frequency_cm-1": 760}, "ground_state": {"method": "r²SCAN", "program": "dft", "energy_above_hull_meV_per_atom": 21, "magnetic_order": "none"}, "notes_on_the_results": {"notes": ["Of the 13.6 that the ions add to the mean permittivity, 3.48 comes from the vibration at 343 cm⁻¹ (kinetic energy 73% O and 13% Sn), 2.67 from that at 176 cm⁻¹ (73% Ca and 21% O) and 2.24 from that at 255 cm⁻¹ (58% O, 26% Sn and 10% Zr). The lowest vibration that adds 0.1 or more is at 168 cm⁻¹ (84% Ca), and adds 0.30. The polar vibrations' mean frequency, weighted by what each adds and taken over inverse squares, is 240 cm⁻¹.", "The lowest optical vibration's kinetic energy is 84% Ca, and the highest one's 100% O.", "The remaining notes are on the crystal's structure and ground state.", "The crystal lies 21 meV per atom above another structure of this formula, one from our own calculations in space group P2_1/c."]}, "run_times": {"this_property": ["r²SCAN DFPT Γ-point phonons, permittivity and Born charges with their ground state (10 atoms, 4×4×4 k-mesh, further k-points of its own for the field's response): 14 s on 16 vCPUs (AMD EPYC)."]}}